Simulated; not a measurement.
{"formula": "Ba2TbSbO6", "space_group": "Fm-3m", "property": "Seebeck coefficient against doping and temperature", "of": {"carriers": "electrons"}, "method": {"name": "Boltzmann equation at a constant relaxation time, on HSE06's bands without spin–orbit coupling, as our own script fitted them to its levels and r²SCAN's", "program": "Our DFT code and BoltzTraP2 26.3.1", "known_error": "In our only tests with gaps over 1 eV in r²SCAN, on three oxides and TiCoSb, whose gaps reach 2.2 eV, it fell short of all 14 measured coefficients, typically by a third. Those tests were with spin–orbit coupling."}, "notes": ["BoltzTraP2 interpolated the bands from 69 k-points that symmetry leaves distinct, and misses further points near the edges by about 1 meV.", "Each mass is that of one parabolic band with as many electrons and the same conductivity or Seebeck coefficient.", "While one sign of carrier conducts, the coefficient depends on how the relaxation time changes with energy, and not on its length. The second set of values has scattering in proportion to the density of states, which in doped crystals missed measurements by more, nearly always falling short, and sometimes had the wrong sign.", "Doping only moves the Fermi level in the static crystal's bands, which is crude at 10²¹ per cm³. Phonon drag and polarons are left out, and whether the crystal can be so doped or so heated isn't calculated.", "The remaining notes are on the crystal's structure and ground state.", "Tb is calculated as trivalent, with its 4f electrons held in the core, so their moment and levels are left out. Its PAW file is pslibrary's, regenerated with an added f projector that was set by agreement with VASP.", "Tb's filled 4f level can really lie above the anions' bands, and narrow the gap greatly.", "The gap in r²SCAN is usually too narrow, unless a real 4f level lies inside it.", "The ground state's values with spin–orbit coupling are our DFT code's without it, plus the changes that VASP finds in r²SCAN, since our DFT code can't add it with our PAW files that hold 4f electrons in the core."], "caution": "Some of these results are doubtful; see the notes after them.", "values": {"net_doping_per_cm3": [1e+18, 1e+19, 1e+20, 1e+21], "seebeck_coefficient_microvolt_per_K": {"300 K": [-366, -180, -53, null], "600 K": [-459, -266, -109, null], "900 K": [-528, -333, -168, null]}, "seebeck_coefficient_with_scattering_by_density_of_states_microvolt_per_K": {"300 K": [-317, -138, -29, null], "600 K": [-405, -214, -56, null], "900 K": [-456, -260, -84, null]}, "conductivity_over_relaxation_time_1e18_per_ohm_m_s": {"300 K": [0.074, 0.73, 6.7, null], "600 K": [0.071, 0.7, 6.5, null], "900 K": [0.067, 0.66, 6.2, null]}, "fermi_level_above_the_conduction_band_bottom_eV": {"300 K": [-0.04, 0.03, 0.2, null], "600 K": [-0.15, -0.02, 0.18, null], "900 K": [-0.27, -0.09, 0.15, null]}, "conductivity_mass_in_electron_masses": {"300 K": [0.38, 0.39, 0.42, null], "600 K": [0.4, 0.4, 0.43, null], "900 K": [0.42, 0.42, 0.45, null]}, "seebeck_mass_in_electron_masses": {"300 K": [0.37, 0.37, 0.38, null], "600 K": [0.38, 0.39, 0.43, null], "900 K": [0.44, 0.44, 0.52, null]}, "highest_power_factor_over_relaxation_time_1e10_W_per_m_K2_s": {"300 K": 6.1, "600 K": 23, "900 K": 45}, "doping_at_that_power_factor_per_cm3": {"300 K": 7e+20, "600 K": 8e+20, "900 K": 9e+20}, "seebeck_coefficient_at_that_power_factor_microvolt_per_K": {"300 K": -40, "600 K": -75, "900 K": -101}, "with_a_coefficient_of_at_least_100_microvolt_per_K": {"highest_power_factor_over_relaxation_time_1e10_W_per_m_K2_s": {"300 K": 2.5, "600 K": 8.0}, "doping_at_that_power_factor_per_cm3": {"300 K": 2e+19, "600 K": 1e+20}, "seebeck_coefficient_at_that_power_factor_microvolt_per_K": {"300 K": -129, "600 K": -101}}, "gap_of_these_bands_eV": 5.66}, "structure": {"cell": {"a": 8.458}, "sites": [["Ba", "8c", 0.25, 0.25, 0.25], ["Tb", "4a", 0, 0, 0], ["Sb", "4b", 0.5, 0.5, 0.5], ["O", "24e", 0.2646, 0, 0]], "relaxed_in": "r²SCAN", "starting_structure": "a measured one from the Crystallography Open Database"}, "ground_state": {"method": "r²SCAN", "program": "our DFT code", "energy_above_hull_meV_per_atom": 0, "magnetic_order_without_4f_moments": "none"}, "notes_on_the_results": {"notes": ["The bands are r²SCAN's, corrected by a fit to HSE06's own levels at 56 k-points. Near the edges the fit misses a point that is left out of it by about 2 meV, on average.", "The bands have a gap of 5.66 eV, against a gap of 4.71 eV in r²SCAN. The 4f electrons of Tb are held in the core. That leaves out their moments, which would scatter the carriers, and their levels, which may lie in the gap and trap them.", "Within 0.3 eV of their bottom, the conduction bands have minima at Γ (one valley).", "These bands leave out spin–orbit coupling, which our DFT code can't give with the PAW files that we made to hold 4f in the core. It would change the coefficient wherever it splits or moves a band's edge. In VASP's r²SCAN, the bands have a gap of 4.68 eV with it, and a gap of 4.69 eV without.", "A null Seebeck coefficient at one doping is where the Fermi level would lie over 0.5 eV beyond the gap, which wasn't calculated.", "The highest power factor is sought among the dopings of 10¹⁷ to 10²¹ per cm³ that give the coefficient the carriers' own sign, and leave the Fermi level within 0.5 eV of the gap. At 300, 600 and 900 K it is still rising at one of those limits. At 300 and 600 K its coefficient is under 100 μV/K in size, so the carriers' own conduction of heat would leave a poor thermoelectric."]}, "run_times": {"this_property": ["Our DFT code, r²SCAN single point with band energies, 4 runs (10 atoms, 4×4×4 k-mesh): from 6 s (bands at 10 k-points) to 16 s (bands at 63 k-points) on 4 vCPUs (AMD EPYC), summing to 38 s.", "Gaussian-process model of a hybrid's correction to the bands, 3 runs: 1 to 2 s each on 4 vCPUs (Intel Xeon), summing to 4 s.", "Our DFT code, HSE06 single point with band energies, 2 runs (10 atoms, 4×4×4 k-mesh, light settings): 2.5 min (bands at 20 k-points) and 3.4 min (bands at 28 k-points) on 16 vCPUs (AMD EPYC).", "BoltzTraP2, band interpolation and Boltzmann transport (10 atoms, 12 bands, 69 irreducible k-points): 9 s on 4 vCPUs (Intel Xeon).", "BoltzTraP2, band interpolation and search for valleys (10 atoms, 12 bands, 69 irreducible k-points): 2 s on 4 vCPUs (Intel Xeon).", "Together these used 99 vCPU-minutes."]}}